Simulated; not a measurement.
{"formula": "Au4SiBi", "space_group": "Cmcm", "property": "relaxed structure and formation energy", "method": {"name": "r²SCAN", "program": "dft", "known_error": "On alloys and other crystals with few anions or none in our tests, it missed measured formation enthalpies by 0.05 eV per atom and volumes by 1.5% on average. Its competing phases and elements may have used any of our builds. Put on one zero, their energies agreed within 0.13 meV per atom in nine of ten, but about one magnetic run in fifty ended in another state."}, "notes": ["A learned potential took the relaxation's first steps, and DFT finished it. No distortion of lower symmetry was looked for, except any that an order of spins or orbitals brings, so the crystal may be unstable against one.", "The values with spin–orbit coupling rest on a further run, with no atom moved. All the others leave it out.", "The hull is built from a list of measured and predicted phases of these elements, in the same method. Most of those were relaxed by a learned potential and then loosely by DFT, which in a few left the potential's cell as it was.", "In our tests the cohesive energies of 22 transition metals missed by 0.4 eV per atom on average, and a compound carries its elements' errors in proportion.", "Without spin–orbit coupling, which lowers free atoms of Tl, Pb, Bi and Po, the cohesive energy is too high.", "The states at the Fermi level are averaged over about 0.1 eV.", "A label such as Au1 counts that element's sites, in the structure's order.", "The formation energy is relative to fcc Au, diamond Si and rhombohedral Bi.", "Our list of phases has no other structure of this formula, so none was compared."], "structure": {"cell": {"a": 4.5, "b": 19.978, "c": 5.623}, "sites": [["Au", "4a", 0, 0, 0], ["Au", "4c", 0, 0.4423, 0.25], ["Au", "8f", 0, 0.2074, 0.0026], ["Si", "4c", 0, 0.8917, 0.25], ["Bi", "4c", 0, 0.6384, 0.25]], "relaxed_in": "r²SCAN", "before_relaxation": {"source": "a calculated one from the Alexandria database", "space_group": "Cmcm", "cell": {"a": 4.57, "b": 19.986, "c": 5.682}, "sites": [["Au", "4a", 0, 0, 0], ["Au", "4c", 0, 0.4418, 0.25], ["Au", "8f", 0, 0.2076, 0.0037], ["Si", "4c", 0, 0.8915, 0.25], ["Bi", "4c", 0, 0.6365, 0.25]]}}, "values": {"formation_energy_eV_per_atom": 0.056, "energy_above_hull_meV_per_atom": 72, "cohesive_energy_eV_per_atom": 3.38, "band_gap_eV": 0.0, "states_at_fermi_level_per_eV_per_atom": 0.3, "unenhanced_sommerfeld_coefficient_mJ_per_K2_per_mol_of_atoms": 0.71, "density_g_per_cm3": 13.47, "volume_Å3_per_atom": 21.06, "magnetic_order": "none", "formation_energy_with_spin_orbit_eV_per_atom": 0.066, "band_gap_with_spin_orbit_eV": 0.0, "states_at_fermi_level_with_spin_orbit_per_eV_per_atom": 0.36, "dimensions_of_bonding": 3, "is_polar": false, "nearest_neighbours_Å": {"Au–Si": 2.44, "Au–Bi": 2.98}, "neighbours": {"Au1": "2 Si at 2.58 Å and 6 Au (2 at 2.81 and 4 at 2.89 Å)", "Au2": "2 Si at 2.47 Å (132° apart), 4 Au at 2.89 Å and 2 Bi at 3.24 Å", "Au3": "1 Si at 2.44 Å, 4 Au (1 at 2.78, 2 at 2.82 and 1 at 2.84 Å) and 3 Bi (2 at 2.98 and 1 at 3.39 Å)", "Si": "6 Au (2 at 2.44, 2 at 2.47 and 2 at 2.58 Å)", "Bi": "8 Au (4 at 2.98, 2 at 3.24 and 2 at 3.39 Å)"}, "shortest_distances_of_other_pairs_Å": {"Si–Bi": 3.65}, "lowest_mixture_of_other_formulas": [{"formula": "Au4Si", "space_group": "I-42m", "share_of_atoms": 0.625, "formation_energy_eV_per_atom": -0.019, "structure_is_from": "OQMD"}, {"formula": "AuBi", "space_group": "P6_3/mmc", "share_of_atoms": 0.333, "formation_energy_eV_per_atom": -0.012, "structure_is_from": "Alexandria"}, {"formula": "Si", "share_of_atoms": 0.042}], "energy_above_that_mixture_meV_per_atom": 72}, "notes_on_the_results": {"notes": ["No lower state came from starting with parallel spins.", "Its electrons could fill whole bands, but these overlap the next by at least 1.80 eV."]}, "run_times": {"relaxation_and_ground_state": ["The learned potential PET-MAD, first guess at the structure, which DFT may not use (12 atoms): 11 s on 4 vCPUs (AMD EPYC).", "r²SCAN single point, 2 runs (12 atoms): 20 s (189 k-points, light settings) and 21 s (40 k-points, spin-polarised) on 4 vCPUs (Intel Xeon).", "r²SCAN single point, 3 runs (12 atoms): from 9 s (189 k-points, spin-polarised, light settings) to 20 s (384 k-points) on 16 vCPUs (Intel Xeon), summing to 40 s.", "r²SCAN relaxation (12 atoms, 200 k-points, 6 steps): 27 s on 16 vCPUs (Intel Xeon).", "r²SCAN single point with band energies (12 atoms, 216 k-points, bands at 190 k-points): 12 s on 16 vCPUs (Intel Xeon).", "r²SCAN single point with density of states (12 atoms, 100 k-points, 800-point k-mesh for the density of states): 25 s on 16 vCPUs (Intel Xeon).", "r²SCAN+SOC single point with density of states (12 atoms, 100 k-points, 800-point k-mesh for the density of states): 1.8 min on 16 vCPUs (Intel Xeon).", "Together these used 60 vCPU-minutes."]}}